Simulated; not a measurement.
{"formula": "Mg4Ta2O9", "space_group": "P-3c1", "property": "relaxed structure and ground state", "method": {"name": "revPBE", "program": "dft", "in_general": "The crystal is relaxed with density functional theory in a plane-wave PAW code, using revPBE, a GGA functional, with spin. DFT starts from a learned potential's guess (PET-MAD or PET-OMat) where that lies near the starting structure, and from the starting structure too where the guess goes far. A few collinear magnetic orders are tried wherever a moment survives, and the relaxation keeps the starting symmetry unless such an order lowers it. All this is at 0 K, for perfectly ordered crystals, without zero-point energy, spin–orbit coupling, a Hubbard U or long-range dispersion forces."}, "structure": {"cell": {"a": 5.244, "c": 14.281}, "sites": [["Mg", "4d", "1/3", "2/3", 0.0168], ["Mg", "4d", "1/3", "2/3", 0.3083], ["Ta", "4c", 0, 0, 0.1431], ["O", "6f", 0.2872, 0, 0.25], ["O", "12g", 0.0286, 0.3436, 0.9149]], "relaxed_in": "revPBE", "starting_structure": "a measured one from the Crystallography Open Database", "before_relaxation": {"space_group": "P-3c1", "cell": {"a": 5.165, "c": 14.046}, "sites": [["Mg", "4d", "1/3", "2/3", 0.0164], ["Mg", "4d", "1/3", "2/3", 0.3085], ["Ta", "4c", 0, 0, 0.1426], ["O", "6f", 0.29, 0, 0.25], ["O", "12g", 0.033, 0.351, 0.914]]}}, "values": {"volume_Å3_per_atom": 11.34, "density_g_per_cm3": 5.89, "formation_energy_eV_per_atom": -2.671, "band_gap_eV": 4.3, "least_direct_gap_eV": 4.31, "magnetic_order": "none"}, "measured": ["Measured at an unlisted temperature: a = 5.165 Å and c = 14.046 Å (Halle and Müller-Buschbaum, Zeitschrift für anorganische und allgemeine Chemie, 1988; COD 2002422). The relaxed volume is 4.8% larger. In the measured cell, the relaxed fractional coordinates put every atom within 0.04 Å of its measured place."], "notes_on_the_results": {"notes": ["Relaxed Mg₄Ta₂O₉: space group P-3c1, 30 atoms in the primitive cell, 11.34 Å³ per atom, 5.89 g/cm³", "Neighbours: Mg1 has 6 O (3 at 2.11 and 3 at 2.20 Å) [MgO₆ octahedron, angles 81 to 100°]. Mg2 has 6 O (3 at 2.06 and 3 at 2.24 Å) [MgO₆ octahedron, angles 79 to 105°]. Ta has 6 O (3 at 1.92 and 3 at 2.14 Å) [TaO₆ octahedron, uneven bonds, angles 75 to 103°]. O1 has 2 Mg at 2.06 Å and 2 Ta at 2.14 Å. O2 has 1 Ta at 1.92 Å and 3 Mg (1 at 2.11, 1 at 2.20 and 1 at 2.24 Å). The shortest Mg–Mg distance is 2.98 Å, Ta–Ta 3.05 Å and Mg–Ta 3.11 Å.", "Formation energy: −2.671 eV per atom, from hcp Mg (space group P6_3/mmc), bcc Ta (space group Im-3m) and O₂ molecules.", "Magnetism: no moments survive from a start with parallel spins.", "Band gap (revPBE): 4.30 eV, indirect, from K to Γ. The least direct gap is 4.31 eV, at Γ."]}, "run_times": {"this_calculation": ["revPBE single point, 2 runs (30 atoms): 7 s (144 k-points) and 11 s (36 k-points, spin-polarised) on 4 vCPUs (AMD EPYC).", "revPBE relaxation (30 atoms, 36 k-points, 7 steps): 32 s on 4 vCPUs (AMD EPYC).", "revPBE single point with band energies (30 atoms, 36 k-points, bands at 49 k-points): 8 s on 16 vCPUs (AMD EPYC).", "revPBE single point with band energies (30 atoms, 36 k-points, bands at 16 k-points): 8 s on 4 vCPUs (AMD EPYC).", "Together these used 6.0 vCPU-minutes."]}}